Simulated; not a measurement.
{"formula": "Ca5Ga6O14", "space_group": "Cmc2_1", "property": "point defect", "of": {"defect": "Ga on Ca's site", "site": ["Ca", "8b", 0.1586, 0.3999, 0.4974]}, "method": {"name": "r²SCAN supercell at one k-point, searched from several starting structures in PBEsol, corrected for its size, and set against HSE06's band edges", "program": "VASP 6.6.1, with our DFT code for the band edges and the permittivity, and pydefect 0.10.1 for the correction", "known_error": "This sort of defect wasn't checked systematically, but donors' levels deeper than 0.1 eV were 0.4 eV from measured ones on average, and anion vacancies' 0.6 eV; formation energies were 0.5 eV off for Schottky and Frenkel pairs, nearly all in halides, and a like calculation of neutral oxygen vacancies was 0.8 eV off."}, "notes": ["Places off the site weren't searched at a charge of +1, and so small an ion may lie lower at one. Only the nearest neighbours are listed, so longer bonds may be left out. HSE06 often makes so wide a gap too narrow, by a few tenths of an eV or, in the widest, by over 2 eV, so levels may lie further from one edge or both than is given, and one just inside the true gap may be missed. The edges' error also passes into the formation energies of charged states, and of those with a shallow or localised carrier.", "The remaining notes are on the crystal's structure and ground state.", "The gap in r²SCAN is typically 20 to 30% too narrow, by our tests."], "caution": "Some of these results are doubtful; see the notes after them.", "values": {"host_band_gap_eV": 4.91, "stable_charges": null, "transition_levels": [{"charges": "+1/0", "above_valence_band_eV": null, "below_conduction_band_eV": null}, {"charges": "0/-1", "above_valence_band_eV": null, "below_conduction_band_eV": null}], "formation_energy_with_fermi_level_at_valence_band_top_eV": {"+1": -1.93, "0": null, "-1": 6.17}, "formation_energy_with_fermi_level_in_mid_gap_eV": 0.52, "growth_for_these_energies": {"favours_the_defect": "most", "chemical_potentials_from_elements_at_0_K_eV": {"Ga": 0.0, "Ca": -2.8}, "in_equilibrium_with": ["elemental Ga", "solid Ca₃Ga₄O₉ from the Materials Project"]}, "opposite_growth": {"chemical_potentials_from_elements_at_0_K_eV": {"Ga": -3.8, "Ca": -5.34}, "in_equilibrium_with": ["O₂ gas at 1000 K and 1 bar", "solid CaO from the Materials Project"], "adds_to_formation_energy_eV": 1.27}, "unpaired_electrons": {"+1": 0, "0": 1, "-1": 0}}, "structure": {"cell": {"a": 11.49, "b": 11.269, "c": 10.473}, "sites": [["Ca", "4a", 0, 0.0268, 0], ["Ca", "8b", 0.1427, 0.316, 0.0452], ["Ca", "8b", 0.1586, 0.3999, 0.4974], ["Ga", "4a", 0, 0.1997, 0.3049], ["Ga", "4a", 0, 0.4997, 0.2799], ["Ga", "8b", 0.1437, 0.1453, 0.7371], ["Ga", "8b", 0.244, 0.097, 0.2687], ["O", "4a", 0, 0.1129, 0.6723], ["O", "4a", 0, 0.2005, 0.1314], ["O", "4a", 0, 0.3534, 0.3672], ["O", "4a", 0, 0.4884, 0.1082], ["O", "8b", 0.1253, 0.1245, 0.3794], ["O", "8b", 0.1263, 0.4342, 0.8665], ["O", "8b", 0.1608, 0.1494, 0.9096], ["O", "8b", 0.2138, 0.2781, 0.6626], ["O", "8b", 0.2346, 0.028, 0.654]], "relaxed_in": "r²SCAN", "starting_structure": "a calculated one from the Materials Project"}, "ground_state": {"method": "r²SCAN", "program": "our DFT code", "energy_above_hull_meV_per_atom": 2, "magnetic_order": "none"}, "notes_on_the_results": {"notes": ["Charges from +1 to −1 were calculated, in a supercell of 100 atoms whose images lie 11.3 Å apart. There, at one mean-value k-point, away from Γ, VASP relaxed eleven defect structures with PBEsol, and then, with r²SCAN, the best at each charge that the defect held. A relaxation stops, often at its first step in the second functional, once it is predicted to gain under 4 meV more in the first or 8 meV in the second, and that gain is counted. One that runs out of steps may have up to 50 meV left. The size correction (after Kumagai and Oba) uses a static permittivity of 7.8 to 11.8 by axis. Of three sites it is on the one that is lowest at a charge of +1, by 0.18 and 0.96 eV in PBEsol. Its other charges were started only there, and on another site its levels may differ.", "Aligned by the mean electrostatic potential, HSE06's valence-band top lies 0.76 eV below r²SCAN's, and its conduction-band bottom 0.34 eV above r²SCAN's, whose gap is 3.81 eV with the supercell's settings. Unless it is said below, a deep level stays put while those edges move, so its depth changes by that edge's shift.", "The charges' crossing (+1/−1) lies 4.05 eV above the valence-band top.", "At a charge of +1, it has 6 O at 1.97 to 2.38 Å, where Ca had 6 O at 2.30 to 2.51 Å. At a charge of −1, it has 2 O at 2.09 to 2.26 Å, where Ca had 6 O at 2.30 to 2.51 Å (of which 4 O are now 2.74 to 3.27 Å away), and lies 0.5 Å off the site. At a charge of 0 the defect has the localised electron. 44% of its orbital is on one Ga, with 31% in all on four O nearby. The Ga's 5 bonds to O, of 1.97 to 2.06 Å, change by between −0.04 and +0.89 Å. The Ga moves 0.37 Å relative to those neighbours.", "These energies put the crystal 2 meV per atom above its competing phases of other formulas, which is within the functional's error, so it is taken as level with them, which narrows the chemical potentials' range or fixes them.", "The following capture's numbers are only for information, and aren't settled, since the energy of one of its two charges isn't. At a charge of 0 the defect can capture a hole from the valence-band top, which frees 3.93 eV. The atoms then move, by 6.0 amu^½ Å in mass-weighted distance, and give 1.65 eV to phonons, so the emission peaks at 2.28 eV. Of that relaxation, 0.38 eV is the correction for the cell's size, mostly for the ions' polarisation beyond it. The motion and its forces are only those within the cell. By the forces that set off that motion, the phonons' mean energy is 50 meV, and so the Huang–Rhys factor is 33. That makes the band 0.67 eV wide at half its height in the cold, and 0.78 eV at 300 K. The two states' parabolas cross 0.79 eV up, which is the classical barrier to capture without light. Any error in HSE06's gap passes into these energies.", "At a charge of 0 the electron is loosely trapped. In our tests such ones came out up to 1.1 eV deeper than in HSE06, so that charge's energy and levels aren't settled. A separate search, for the crystal's doping limits, found this defect lower, with a formation energy at the valence-band top of 5.68 eV at a charge of −1, though perhaps on another site. So a stable charge or a level may be missing or wrong here.", "These numbers aren't settled, and are only for information. The charges that came out stable are +1, 0 and −1. With the Fermi level at the valence-band top, the formation energy came out at 2.00 eV at a charge of 0. A localised carrier's energy is from an orbital of the distorted cell without it, and moves with its band edge from r²SCAN to HSE06. Counted from the valence-band top, the runs put the level (+1/0) at 3.93 eV and the level (0/−1) at 4.17 eV.", "O₂ is taken as no richer than at 1000 K and 1 bar, and all else is at 0 K. With the Fermi level less than 1.93 eV above the valence-band top its energy is below zero, so it would form until it had pushed the Fermi level back."]}, "run_times": {"this_property": ["Our DFT code, r²SCAN single point (50 atoms, 16 k-points): 30 s on 4 vCPUs (AMD EPYC).", "Our DFT code, HSE06 single point with band energies (50 atoms, 8 k-points, bands at 1 k-point): 5.7 min on 16 vCPUs (AMD EPYC).", "Our DFT code, r²SCAN single point with band energies (50 atoms, 32 k-points, bands at 4 k-points): 14 s on 16 vCPUs (AMD EPYC).", "Our DFT code, r²SCAN DFPT Γ-point phonons, permittivity and Born charges with their ground state (50 atoms, 16 k-points, further k-points of its own for the field's response): 5.0 min on 16 vCPUs (AMD EPYC).", "pydefect, finite-size charge corrections, 18 runs: 2 to 3 s each on 4 vCPUs, summing to 41 s.", "Its runs, timed or not, include those on the perfect crystal, and any on an element, but not those behind its hull of competing phases."]}}